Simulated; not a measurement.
{"formula": "Zr3NbAl12", "space_group": "P4mm", "property": "orbital make-up of the electronic states", "method": {"name": "r²SCAN, with Löwdin's projections of the states", "program": "our DFT code", "known_error": "In our tests on 61 crystals, our DFT code and VASP agreed within 0.05 eV on a centre and 1 point on a share nine times in ten, but another choice of orbitals often changes a share by 10 to 60% of itself, and typically moves a centre by 0.1 eV, or by 0.3 for an early metal's d and 0.7 for a metal's p."}, "notes": ["Our DFT code projects the states on free atoms' orbitals, made orthogonal by Löwdin's method, and our own script averages over energy, so counts and shares are approximate.", "A shell's centre is the mean energy of the middle 80% of its filled states, over all its element's atoms, and its marks are the means around their 10% and 90% points. Its count includes its share of the bonds, so a formally empty shell has one too.", "Energies are from the Fermi level, and states are counted down to −17 eV. A shell may have gaps between its marks, so its centre is a mean and needn't be a level. Weight in a distant band can pull a mark far out, and the centre too.", "Densities of states are of both spins, and are converged to about 5%, except beside narrow peaks and in dips. Those at the Fermi level are averaged over about 0.1 eV, so beside a steep edge they take in its tail.", "The rest of the states lies in shells that aren't named, such as most elements' outer s, or in no orbital, as between the atoms. Most metals' empty p shells aren't projected on, so their neighbours' counts and shares take in part of that weight."], "structure": {"cell": {"a": 3.97, "c": 17.096}, "sites": [["Zr", "1a", 0, 0, 0], ["Zr", "1a", 0, 0, 0.2419], ["Zr", "1b", 0.5, 0.5, 0.5062], ["Nb", "1b", 0.5, 0.5, 0.7421], ["Al", "1a", 0, 0, 0.5009], ["Al", "1a", 0, 0, 0.7491], ["Al", "1b", 0.5, 0.5, 0.2483], ["Al", "1b", 0.5, 0.5, 0.9975], ["Al", "2c", 0.5, 0, 0.1215], ["Al", "2c", 0.5, 0, 0.3745], ["Al", "2c", 0.5, 0, 0.6264], ["Al", "2c", 0.5, 0, 0.8694]], "relaxed_in": "r²SCAN", "starting_structure": "a calculated one from the Materials Project"}, "values": {"filled_shells": {"Zr 4d": {"electrons_per_atom": 3.6, "centre_eV": -2.41, "lower_mark_eV": -5.5, "upper_mark_eV": -0.6}, "Nb 4d": {"electrons_per_atom": 4.7, "centre_eV": -2.62, "lower_mark_eV": -5.6, "upper_mark_eV": -0.7}, "Al 3p": {"electrons_per_atom": 2.1, "centre_eV": -3.83, "lower_mark_eV": -7.9, "upper_mark_eV": -1.3}}, "states_at_the_fermi_level_per_eV_per_atom": 0.26, "mean_states_per_eV_per_atom_in_ranges_from_the_fermi_level": {"−1.5 to 0 eV": 0.34, "−0.3 to 0 eV": 0.26, "0 to 0.3 eV": 0.31, "0 to 1.5 eV": 0.44}, "shares_at_the_fermi_level_percent": {"Zr 4d": 39, "Al 3p": 31, "Nb 4d": 17, "the rest": 13}, "states_at_the_fermi_level_per_eV_per_atom_of_its_element": {"Zr 4d": 0.54, "Nb 4d": 0.69, "Al 3p": 0.11}}, "ground_state": {"method": "r²SCAN", "program": "our DFT code", "energy_above_hull_meV_per_atom": 26, "magnetic_order": "none"}, "notes_on_the_results": {"notes": ["Within 1.5 eV of the Fermi level the density of states, per eV and atom and averaged over about 0.1 eV, is highest (0.68) at +1.10 eV. Within 1.5 eV of the Fermi level it is lowest (0.24) at −0.55 eV."]}, "run_times": {"this_property": ["Our DFT code, r²SCAN single point with density of states (16 atoms, 243 k-points, 1,156-point k-mesh for the density of states): 31 s on 16 vCPUs (AMD EPYC)."]}}